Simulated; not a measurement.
{"formula": "MnAmSbO6", "space_group": "P-31c", "property": "band gap", "method": {"name": "HSE06, without phonons or spin–orbit coupling", "program": "our DFT code", "known_error": "We have no test on such magnets, and in our tests on four magnetic dioxides of actinides HSE06 missed the measured gap by 0.3 eV on average."}, "notes": ["The least direct gap is taken within one spin.", "With americium this gap may depend on the code: in our one test, of its diiodide, VASP's was 0.4 eV narrower than our DFT code's.", "HSE06's band edges were sought on its k-mesh, at points where the ground state's bands lie at or near their edges, and where its own levels pointed to a narrower gap. So a place that symmetry doesn't fix is usually taken from those bands, and is only rough.", "HSE06 can hold up moments and open a false gap in a compound that is really a metal, as many with one d electron or a mixed valence are.", "HSE06 with spin–orbit coupling isn't set up here for magnets.", "Spin–orbit coupling, which is left out, splits a partly filled f shell, and may change this gap markedly.", "Coordinates of k are in the reciprocal axes of the conventional cell.", "The remaining notes are on the crystal's structure and ground state.", "Nearly all the compounds of Am from which the hull is built are copies of like elements' compounds, so a missing competing phase is likelier than usual.", "A partly filled 5f shell has several states in r²SCAN, and a calculation can end in one that is up to 0.1 eV per atom above the lowest, with another gap and another ranking of the magnetic orders. In our tests against measurement, r²SCAN bound trivalent americium too weakly, by about 0.8 eV for each Am atom, and tetravalent by 0.4. So it can make americium divalent where it really isn't.", "The ground state's moments on americium are the spins alone, without the orbital moments that spin–orbit coupling brings. In trivalent americium, the usual kind, the orbital moment cancels the spin, so americium may really have no moment.", "r²SCAN puts the filled 5f levels of americium too high and the empty ones too low, so the real gap may be much wider than r²SCAN's, as it was by 1.5 to 2 eV in our tests of three dioxides.", "The ground state's two gaps alone don't show whether spin–orbit coupling has inverted the bands.", "r²SCAN+U can choose the wrong magnetic order, or give one to a crystal that really has none."], "caution": "The crystal's structure or ground state is in some doubt; see the notes after the results.", "values": {"band_gap_eV": 2.3, "gap_type": "indirect", "valence_top_at": "near k = (0.28, −0.14, 0.47)", "conduction_bottom_at": "near k = (0.35, 0.27, 0.14)", "least_direct_gap_eV": 2.41, "least_direct_gap_at": "near k = (0.35, 0.27, 0.14)", "band_gap_with_spin_orbit_eV": null, "sizes_of_the_largest_moments_within_atomic_spheres_μB": {"Am": 5.45, "Mn": 2.69}}, "structure": {"cell": {"a": 5.113, "c": 10.132}, "sites": [["Mn", "2c", "1/3", "2/3", 0.25], ["Am", "2b", 0, 0, 0], ["Sb", "2d", "2/3", "1/3", 0.25], ["O", "12i", 0.0099, 0.3724, 0.1435]], "relaxed_in": "r²SCAN+U (U = 1.7 eV on Mn)", "starting_structure": "a guess, made by putting other elements into another crystal's structure, with its cell estimated from like compounds, by learned potentials and a fit to DFT's volumes"}, "ground_state": {"method": "r²SCAN+U", "program": "our DFT code", "energy_above_hull_meV_per_atom": 18, "band_gap_eV": 0.32, "band_gap_with_spin_orbit_eV": 0.18, "magnetic_order": "ferromagnetic"}, "notes_on_the_results": {"notes": ["Both edges belong to the majority spin.", "The remaining notes are on the crystal's structure and ground state.", "A distortion to a lower symmetry strains the crystal by up to 0.8% and shifts atoms by up to 0.03 Å, which is averaged out in the structure that is given."]}, "run_times": {"this_property": ["Our DFT code, HSE06 single point with band energies, 2 runs (18 atoms, 30 k-points, bands at 12 k-points, spin-polarised): 6.7 to 10 min each on 16 vCPUs (AMD EPYC).", "Our DFT code, PBEsol+U single point, 2 runs (18 atoms, 12 k-points, spin-polarised): 20 s to 2.7 min each on 4 vCPUs (Intel Xeon).", "Our DFT code, PBEsol+U search for the lowest filling of the orbitals (18 atoms, 12 k-points, spin-polarised, light settings): 2.5 min on 4 vCPUs (Intel Xeon).", "Together these used 4.9 vCPU-hours."]}}